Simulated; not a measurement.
{"formula": "LaCoSb2", "space_group": "P4/nmm", "property": "surface energy and work function", "of": {"face": "(1 0 0)", "termination": "LaCoSb2, with LaCoSb2 at 2.21 Å beneath it as cut"}, "method": {"name": "r²SCAN on a slab", "program": "dft", "known_error": "In our r²SCAN tests on four faces of Fe and Ni, work functions were 0.25 to 1.0 eV too low, and Fe's mean surface energy matched measurement; other magnets' are untested."}, "notes": ["The slab was started in the crystal's magnetic order, and no other was tried at the face.", "The surface stress is rough: in our test on one face of a metal, it went from 0.8 to 1.9 N/m with the mesh and the thickness.", "The moments are sizes, for each element's outermost atoms, however deep those lie. Each is within a sphere whose radius is about 0.4 of its atom's shortest bond, so a change in that bond at the face changes the value by that alone.", "The cut breaks 13.4 La–Sb (3.32 to 3.45 Å), 4.5 Co–Sb (2.55 to 2.58 Å), 4.5 La–Co (3.25 to 3.31 Å), 4.5 Sb–Sb (3.11 to 3.14 Å) and 1.1 Co–Co (3.03 Å) bonds per nm², besides 2.2 Co–Co (3.14 Å) contacts, for the two new faces together.", "The slab is bare and stoichiometric. A learned potential (PET-OMat) chose its cut and starting positions, from which r²SCAN relaxed it. A reconstruction may have been missed, and no other thickness was tried.", "The values leave out spin–orbit coupling.", "The remaining notes are on the crystal's structure and ground state.", "r²SCAN puts the magnetic metals Cr, Fe and Co too low in energy beside many of their compounds, so one that has been made can seem unstable, most of all where that element is among its competing phases.", "r²SCAN can give a metal moments that are too large, or that the real one lacks, and can choose the wrong order."], "caution": "The crystal's structure or ground state is in some doubt; see the notes after the results.", "values": {"surface_energy_J_per_m2": 0.91, "work_function_eV": 3.69, "tensile_surface_stress_averaged_over_directions_N_per_m": 0.5, "outer_atoms_move_out_from_slab_middle_A": {"Co": -0.26, "Sb": {"least": -0.1, "greatest": 0.21}, "La": -0.1}, "moment_within_spheres_of_topmost_atoms_μB": {"Co": 1.46}, "their_moment_within_spheres_in_the_crystal_μB": {"Co": 1.46}}, "structure": {"origin_choice": 2, "cell": {"a": 4.429, "c": 10.108}, "sites": [["La", "2c", 0.25, 0.25, 0.2398], ["Co", "2a", 0.75, 0.25, 0], ["Sb", "2b", 0.75, 0.25, 0.5], ["Sb", "2c", 0.25, 0.25, 0.8726]], "relaxed_in": "r²SCAN", "starting_structure": "a calculated one from the Materials Project", "slab": {"atoms": 96, "thickness_A": 13.3, "surface_cell": {"a": 10.11, "b": 17.72, "gamma": 90.0}}}, "ground_state": {"method": "r²SCAN", "program": "dft", "energy_above_hull_meV_per_atom": 85, "magnetic_order": "antiferromagnetic"}, "notes_on_the_results": {"notes": ["The remaining notes are on the crystal's structure and ground state.", "In its magnetic order, a distortion strains the crystal by up to 0.3% and shifts atoms by up to 0.05 Å, which is averaged out in the structure that is given."]}, "run_times": {"this_property": ["The learned potential PET-OMat, first guess at the structure, which DFT may not use (32 atoms): 8 s on 4 vCPUs (AMD EPYC).", "The learned potential PET-OMat, screening and relaxations of candidate slabs, 3 runs (at most 96 atoms): from 44 s (1 face) to 1.9 min (5 faces) on 16 vCPUs, summing to 4.0 min.", "r²SCAN relaxation in a fixed cell, 2 runs (96 atoms, 12 k-points, spin-polarised, cell with vacuum): 6.4 min (7 steps) and 8.2 min (9 steps) on 32 vCPUs (AMD EPYC).", "r²SCAN relaxation in a fixed cell (64 atoms, 18 k-points, spin-polarised, cell with vacuum, 6 steps): 3.3 min on 16 vCPUs (AMD EPYC).", "r²SCAN single point, 5 runs (spin-polarised): from 2.4 min (32 atoms, 315 k-points) to 15 min (96 atoms, 20 k-points, cell with vacuum) on 16 vCPUs (AMD EPYC), summing to 30 min.", "r²SCAN single point (96 atoms, 24 k-points, spin-polarised, cell with vacuum): 12 min on 32 vCPUs (Intel Xeon).", "Together these used 24 vCPU-hours.", "These runs were for 3 cuts of its faces together."]}}